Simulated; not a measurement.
{"formula": "BaRhPdSb2", "space_group": "P4/nmm", "property": "Bader charges", "method": {"name": "r²SCAN, with Bader's analysis of the density", "program": "our DFT code", "known_error": "In our tests on over 100 crystals, our DFT code's and VASP's mean charges of an element differed by 0.01 e in the median, and by about 0.3 e at most, in perchlorates, where our DFT code's match a calculation with all the electrons."}, "notes": ["Sites are numbered by element in the order of the structure's list, and are given only where an element's atoms differ by 0.05 e or more.", "A Bader charge is not an oxidation state: in a salt it's usually smaller, and in an alloy it also counts how the atoms share the space.", "Our own script averages the atoms' charges, and gives any maximum of the density on a bond between two like atoms of a non-metal or metalloid to those atoms.", "Electrons between the atoms, as in an electride, count as an atom's unless the density has a maximum there.", "The values leave out spin–orbit coupling."], "values": {"mean_charges_e": {"Ba": 1.27, "Rh": -0.76, "Pd": -0.51, "Sb": -0.01}, "charges_of_unlike_sites_e": {"Sb1": 0.08, "Sb2": -0.09}, "mean_basin_volumes_Å3": {"Ba": 25.2, "Rh": 22.1, "Pd": 21.7, "Sb": 25.0}}, "structure": {"origin_choice": 2, "cell": {"a": 4.766, "c": 10.472}, "sites": [["Ba", "2c", 0.25, 0.25, 0.2477], ["Rh", "2c", 0.25, 0.25, 0.6146], ["Pd", "2a", 0.75, 0.25, 0], ["Sb", "2b", 0.75, 0.25, 0.5], ["Sb", "2c", 0.25, 0.25, 0.8709]], "relaxed_in": "r²SCAN", "starting_structure": "a calculated one from the Open Quantum Materials Database"}, "ground_state": {"method": "r²SCAN", "program": "our DFT code", "energy_above_hull_meV_per_atom": 1, "magnetic_order": "none"}, "run_times": {"this_property": ["Our DFT code, r²SCAN single point with Bader charges (10 atoms, 384 k-points): 26 s on 4 vCPUs (AMD EPYC)."]}}